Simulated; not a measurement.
{"formula": "VCr2Si", "space_group": "Ama2", "property": "plasma frequency and Fermi velocity", "method": {"name": "r²SCAN", "program": "The DFT code and BoltzTraP2 26.3.1", "known_error": "In our tests on 28 metals, its plasma frequencies missed the measured ones by 13% in the median and were mostly too high, most of all in the magnets Fe and FeSn, at 1.7 and 2.6 times the measured."}, "notes": ["BoltzTraP2 interpolated the bands from 463 irreducible k-points. The sums over the Fermi surface are at 300 K, without spin–orbit coupling. The plasma frequency is Drude's, unscreened. All electrons are taken to have one mean free path λ, which isn't calculated. Correlations that make electrons heavier are left out.", "These are the figures of the magnetic order that is given, and can change much with that order.", "The remaining notes are on the crystal's structure and ground state.", "r²SCAN puts the magnetic metals Cr, Fe and Co too low in energy beside many of their compounds, so one that has been made can seem unstable, most of all where that element is among its competing phases."], "caution": "The crystal's structure or ground state is in some doubt; see the notes after the results.", "values": {"plasma_frequency_eV": 3.2, "rms_fermi_velocity_1e5_m_per_s": 2.89, "resistivity_times_mean_free_path_1e-16_ohm_m2": 14.7, "lowest_plasma_frequency_eV": 2.71, "highest_plasma_frequency_eV": 3.88, "resistivity_times_mean_free_path_along_best_axis_1e-16_ohm_m2": 10.2, "resistivity_times_mean_free_path_along_worst_axis_1e-16_ohm_m2": 19.9}, "structure": {"cell": {"a": 4.556, "b": 6.429, "c": 6.424}, "sites": [["V", "4b", 0.25, 0.1255, 0], ["Cr", "4a", 0, 0, 0.3731], ["Cr", "4b", 0.25, 0.3748, 0.2494], ["Si", "4b", 0.25, 0.2476, 0.6237]], "relaxed_in": "r²SCAN", "starting_structure": "a calculated one from the Open Quantum Materials Database"}, "ground_state": {"method": "r²SCAN", "program": "dft", "energy_above_hull_meV_per_atom": 23, "magnetic_order": "antiferromagnetic"}, "notes_on_the_results": {"notes": ["The plasma frequency is 3.88 eV along a, 2.88 along b and 2.71 along c, with a root mean square of 3.20. On their own k-mesh, these sums have 0.55 states per eV and atom at the Fermi level.", "The resistivity times λ is 10.2 × 10⁻¹⁶ Ω m² along a, 17.8 along b and 19.9 along c, with a harmonic mean of 14.7.", "The remaining notes are on the crystal's structure and ground state.", "The crystal lies 23 meV per atom above another structure of this formula, one built by analogy with a form of Mn₂VSi, in space group Fm-3m.", "DFT often gives a metal weak moments that the real one lacks, so this one's may not be real."]}, "run_times": {"this_property": ["r²SCAN single point with band energies, 5 runs (16 atoms, 448 k-points, spin-polarised): from 62 s (bands at 72 k-points) to 1.8 min (bands at 320 k-points) on 16 vCPUs (AMD EPYC), summing to 7.0 min.", "BoltzTraP2, band interpolation and Boltzmann transport, 3 runs (16 atoms, 26 bands): from 6 s (72 irreducible k-points) to 9 s (463 irreducible k-points) on 4 vCPUs (AMD EPYC), summing to 21 s.", "Together these used 1.9 vCPU-hours."]}}